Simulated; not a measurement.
{"formula": "NbVO5", "space_group": "Pnma", "property": "pair of antisites", "of": {"defect": "Nb and V on each other's sites", "charge": 0}, "method": {"name": "r²SCAN supercell, relaxed in a fixed cell", "program": "dft", "known_error": "It wasn't checked against measurement; in seven tests a larger cell changed it by up to 0.34 eV, and may change it by more where the two atoms aren't neighbours or leave their sites."}, "notes": ["Two nearby atoms of unlike elements, from among Nb and V, were exchanged in a supercell of 112 atoms that repeats every 13.1 Å, and all atoms were relaxed in the fixed cell.", "Only the neutral defect was calculated, though in a crystal with a gap a charged one may cost less.", "The remaining notes are on the crystal's structure and ground state.", "In our tests on thirteen oxides of pentavalent V, the gap in r²SCAN was from 13% narrower than the measured one to 30% wider, and more often wider."], "structure": {"cell": {"a": 11.901, "b": 5.557, "c": 6.983}, "sites": [["Nb", "4c", 0.0588, 0.25, 0.1564], ["V", "4c", 0.346, 0.25, 0.9704], ["O", "4a", 0, 0, 0], ["O", "4c", 0.2045, 0.25, 0.0285], ["O", "4c", 0.4235, 0.25, 0.1773], ["O", "8d", 0.1237, 0.5012, 0.3425]], "relaxed_in": "r²SCAN", "starting_structure": "a calculated one from the Materials Cloud three-dimensional crystals database, as copied in the data set Massive Atomic Diversity"}, "values": {"energy_to_exchange_two_nearby_atoms_eV": 1.3}, "ground_state": {"method": "r²SCAN", "program": "dft", "energy_above_hull_meV_per_atom": 0, "magnetic_order": "none"}, "notes_on_the_results": {"notes": ["The cheapest pair is Nb–V (3.66 Å), whose exchange takes 1.30 eV.", "The mean distance to the atoms that were nearest to each site goes from 1.98 to 1.91 Å with V on Nb's site (6 O, which end at 1.69 to 2.19 Å) and from 1.70 to 1.84 Å with Nb on V's site (4 O).", "The crystal's gap in r²SCAN is 2.34 eV, and the swap leaves no level deep in it, and no free electrons or holes.", "A learned potential (PET-OMat) finds the crystal itself ready to distort, which may be its own error, so DFT started from the undistorted crystal. Other minima weren't looked for, and one may be lower. Also relaxed: Nb–V (3.63 Å), 0.06 eV higher; Nb–V (3.72 Å), 0.06 eV higher."]}, "run_times": {"this_property": ["The learned potential PET-OMat, relaxations of a supercell with an antisite pair (112 atoms, 3 defect positions): 2.9 min on 16 vCPUs (AMD EPYC).", "r²SCAN relaxation in a fixed cell, 4 runs (112 atoms, 4 k-points): from 43 s (7 steps) to 1.7 min (15 steps) on 16 vCPUs (AMD EPYC), summing to 5.2 min.", "r²SCAN single point, 9 runs (112 atoms): from 37 s (2×2×2 k-mesh) to 60 s (4 k-points, spin-polarised) on 16 vCPUs (AMD EPYC), summing to 7.7 min.", "r²SCAN single point, 2 runs (28 atoms): 12 s (16 k-points) and 22 s (32 k-points) on 4 vCPUs (Intel Xeon).", "Together these used 4.3 vCPU-hours.", "Its runs, timed or not, include those on the perfect crystal."]}}